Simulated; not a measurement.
{"formula": "Cm3Re2O10", "space_group": "C2/m", "property": "refractive index and optical absorption", "method": {"name": "r²SCAN by independent particles, moved to HSE06's gap, without excitons, local fields, phonons or spin–orbit coupling", "program": "dft", "known_error": "We have no test on magnets, and in our tests on 54 other crystals with direct gaps over 1.2 eV, it missed the refractive index measured below the gap by 3% on average."}, "notes": ["Spin–orbit coupling, which is left out, may change the gap and this spectrum.", "The onsets share the error of HSE06's gap. We have no test on such magnets, and in our tests on four magnetic dioxides of actinides HSE06 missed the measured gap by 0.3 eV on average.", "The remaining notes are on the crystal's structure and ground state.", "Nearly all the compounds of Cm from which the hull is built are copies of like elements' compounds, so a missing competing phase is likelier than usual.", "r²SCAN can choose the wrong magnetic order, or give one to a crystal that really has none."], "caution": "Some of these results are doubtful; see the notes after them.", "values": {"refractive_index_at_long_wavelengths": 2.64, "electronic_permittivity": 6.99, "refractive_index_at_589_nm": 2.45, "refractive_index_at_589_nm_by_polarisation": {"at 29° from a": 2.26, "at 26° from b": 2.37, "at 42° from c": 2.74}, "birefringence_at_long_wavelengths": 0.427, "birefringence_at_589_nm": 0.478, "abbe_number": null, "onset_of_direct_absorption_at_1_per_μm_eV": 1.36, "onset_above_band_gap_eV": 0.18, "onset_of_direct_absorption_at_10_per_μm_eV": 1.41, "direct_absorption_at_589_nm_per_μm": 10, "efficiency_of_an_ideal_solar_cell_0.5_μm_thick_by_direct_absorption_percent": 27.1}, "structure": {"cell": {"a": 7.744, "b": 7.657, "c": 7.084, "beta": 114.83}, "sites": [["Cm", "2a", 0, 0, 0], ["Cm", "4h", 0, 0.2563, 0.5], ["Re", "4i", 0.3664, 0, 0.8245], ["O", "4i", 0.0923, 0, 0.7176], ["O", "4i", 0.3327, 0, 0.5295], ["O", "4i", 0.348, 0, 0.0925], ["O", "8j", 0.1348, 0.2587, 0.2157]], "relaxed_in": "r²SCAN", "starting_structure": "a guess, made by putting other elements into another crystal's structure, with its cell estimated from like compounds, by learned potentials and a fit to DFT's volumes"}, "ground_state": {"method": "r²SCAN", "program": "dft", "energy_above_hull_meV_per_atom": 10, "magnetic_order": "antiferromagnetic"}, "notes_on_the_results": {"notes": ["Every transition is moved up by 0.75 eV, which makes the least direct gap 1.36 eV, as in HSE06. The band gap in HSE06 is 1.18 eV, and without phonons nothing is absorbed between the two.", "The transition across r²SCAN's least direct gap is weak: its Kane energy 2|p|²/m is 0.03 eV, as a mean over polarisations. The first transition at that point whose mean Kane energy is 1 eV or more lies 2.68 eV higher. But absorption is strong just above that gap, so the transition across the least direct gap doesn't describe the edge.", "The polarisations' onsets lie close together: their spread, from where one reaches 1 per μm to where all do, is 0.01 eV.", "Up to 8 eV, the mean ε₂, smoothed by 0.1 eV, has peaks of 2.1 at 1.5 eV, 2.8 at 1.9 eV and 7.1 at 4.1 eV.", "Light of 589 nm lies above the direct gap, so the index there is the real part of a complex one, which we haven't tested and which can change fast with the wavelength. The mean index doesn't rise from 656 nm to 486, where it is 2.72 and 2.59, so it has no Abbe number.", "Sunlight (AM1.5G) offers 41.0 mA/cm² above the band gap of 1.18 eV, of which a film 500 nm thick on a mirror, with no reflection at its front, absorbs 33.4 by direct transitions. With only the radiative loss of a perfect absorber with that gap, a film's efficiency would be 27.1%. That is as uncertain as the absorption near the edge.", "The shift exceeds the gap that it corrects, so the strength of the absorption near the edge is uncertain. Where that absorption is strong, the index is uncertain too, even at long wavelengths. In a magnet one shift for all transitions is crude, and those within an ion's own shell, which colour many such crystals, are missing. Its magnetic order, with its orbitals, has less symmetry than the given structure, and so adds to any difference between polarisations. Domains, or warmth, would average that part out. With Cm, spin–orbit coupling could lower the edge by anything from almost nothing to about 1.2 eV, and no value from this spectrum is corrected for that. If p, d or f levels of Cm and Re form a band edge, spin–orbit coupling mixes them, which can brighten a weak or forbidden transition, though not one that parity forbids. r²SCAN misplaces the f levels of Cm, so the transitions from or to them are unreliable.", "HSE06 can hold up moments and open a false gap in a compound of a 4d or 5d metal that is really a metal, as many ruthenates and molybdates are.", "The remaining notes are on the crystal's structure and ground state.", "The ground state's band edges weren't searched for again with spin–orbit coupling, so its gap with that may be too wide.", "In r²SCAN, a gap as narrow as this crystal's is often half the real one, or less."]}, "run_times": {"this_property": ["HSE06 single point with band energies (30 atoms, 3×3×3 k-mesh, bands at 10 k-points, spin-polarised): 11 min on 16 vCPUs (AMD EPYC).", "r²SCAN single point with independent-particle optics, 2 runs (30 atoms, 5×5×5 k-mesh, spin-polarised): 2.4 min (1 k-point for the optics, 130 empty bands) and 37 min (177 empty bands, k·p interpolation between the k-points) on 16 vCPUs.", "Together these used 13 vCPU-hours."]}}